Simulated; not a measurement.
{"formula": "V4CrRu5", "space_group": "P4/mmm", "property": "magnetocrystalline anisotropy and orbital moments", "method": {"name": "r²SCAN with spin–orbit coupling, in the projected form, by second variation, summed by tetrahedra", "program": "dft", "known_error": "On 20 ferromagnetic metals in our tests, given their measured structures and orders, it had the measured easy direction for 16 and the anisotropy constant within a factor of two for 10, but another order can reverse its sign. r²SCAN has no unique form for spins that can tilt. On 60 random magnets with small cells, in the DFT code but with smearing, older PAW data and coarser k-meshes, the spin–orbit part in its multicollinear form, which we trust less, differed from the projected form's by a median of 21%, and had the other sign for 6. In the projected form, second variation came within 10% of self-consistent runs for 56 of the 58 of those that had both."}, "notes": ["The anisotropy is for 0 K, and includes the dipolar energy. We haven't tested the orbital moments against measurements.", "The remaining notes are on the crystal's structure and ground state.", "r²SCAN puts the magnetic metals Cr, Fe and Co too low in energy beside many of their compounds, so one that has been made can seem unstable, most of all where that element is among its competing phases.", "r²SCAN can give a metal moments that are too large, or that the real one lacks, and can choose the wrong order."], "values": {"anisotropy_constant_MJ_per_m3": 0.65, "anisotropy_energy_meV_per_magnetic_atom": 0.18, "easy_axis": "c", "direction_is_clear_of_the_k_point_error": true, "spin_magnetisation_T": 0.1, "orbital_moments_μB": {"spins along c": {"V1": -0.013, "Cr": -0.01, "Ru1": 0.007, "Ru2": 0.002, "Ru3": 0.008}, "spins along a": {"V1": 0.0, "Cr": -0.001, "Ru1": 0.007, "Ru2": 0.004, "Ru3": 0.008}}}, "structure": {"cell": {"a": 2.992, "c": 15.144}, "sites": [["V", "2g", 0, 0, 0.1977], ["V", "2g", 0, 0, 0.3999], ["Cr", "1a", 0, 0, 0], ["Ru", "1d", 0.5, 0.5, 0.5], ["Ru", "2h", 0.5, 0.5, 0.1137], ["Ru", "2h", 0.5, 0.5, 0.3037]], "relaxed_in": "r²SCAN", "starting_structure": "a calculated one from the Alexandria database"}, "ground_state": {"method": "r²SCAN", "program": "dft", "energy_above_hull_meV_per_atom": 37, "magnetic_order": "ferrimagnetic"}, "notes_on_the_results": {"notes": ["In the calculated order, spins are opposed in all of the Cr–Cr pairs at 2.99 Å and in none of the Cr–V1 pairs at 2.99 Å. An element's sites are numbered as they come in the structure. The real crystal's pattern can be another.", "Spin–orbit coupling is added to the collinear state by second variation. In r²SCAN the spin moments within atomic spheres are V1 0.54 and −0.24; V2 0.64 and 0.49; Cr ±3.22; Ru1 −0.06; Ru2 −0.06; Ru3 −0.12 μB. The magnetic atoms are taken to be those of V1, V2 and Cr.", "The easy axis is c. Spins at right angles to it, along a, cost 0.183 meV per magnetic atom more, so K = 0.65 MJ/m³, to within about 0.02 from the k-points and how they are summed.", "In meV per magnetic atom, the energy along a less that along c is made of +0.166 from spin–orbit coupling in second variation with smearing, −0.003 from removing the smearing and +0.019 from the dipolar fields between the atoms (without a sample's shape). Half the change in each element's spin–orbit energy is V +0.019, Cr +0.055, Ru +0.088. That splits what two elements cause together equally between them, and would add up to the first part if second order were exact.", "Orbital moments are means over a site's atoms, projected on orthogonalised (Löwdin) atomic orbitals, in second variation, and positive where parallel to the atom's spin.", "The anisotropy field 2|K|/M would be 16.6 T and the hardness 9.23, but no field, magnetic hardness or energy product is given as a value where μ₀M is under 0.2 T.", "The dipolar part is summed over the spin density of the run without spin–orbit coupling. It leaves out each atom's field on itself, taking an atom to be all the points that lie nearest to it.", "In its projected form, r²SCAN sees the spin density only along the direction that is being tested, so a tilt of the spins away from that direction has no exchange field.", "The finest k-mesh has 1,944 points. The directions' energies are summed on it by tetrahedra, which have no smearing but converge more slowly with the k-mesh. The density, the spin and orbital moments and the elements' shares have a Gaussian smearing of 0.1 eV. The PAW data and the cutoff, of 528 eV, are the defaults of the DFT code.", "The remaining notes are on the crystal's structure and ground state.", "Against the structure on which the magnetic orders were first compared, the lowest one's relaxation shifts atoms by up to 0.07 Å."]}, "run_times": {"this_property": ["r²SCAN single point (20 atoms, 243 k-points, spin-polarised): 39 s on 8 vCPUs (Intel Xeon).", "NumPy and SciPy, dipolar sum over the spin density: 10 s on 8 vCPUs (Intel Xeon).", "r²SCAN single point with force-theorem magnetic anisotropy, continued from the converged state (20 atoms, 243 k-points, 1,944-point k-mesh for the non-self-consistent bands, spin-polarised): 5.7 min on 8 vCPUs (Intel Xeon).", "Together these used 52 vCPU-minutes."]}}